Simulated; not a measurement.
{"formula": "Cs2NaCo(CN)6", "space_group": "P2_1/c", "property": "spin–orbit splittings at the band edges", "method": {"name": "r²SCAN with spin–orbit coupling", "program": "dft", "known_error": "In our tests on 11 semiconductors with no atom heavier than tellurium, r²SCAN's split-off energies were typically 5% under the measured ones (in Carrier and Wei, arXiv:cond-mat/0403409), while its gaps are usually too narrow, and its spin splittings have had only one test against measurement (Sakano et al., arXiv:1205.3005)."}, "notes": ["The bands, and so the gap, were made self-consistent with spin–orbit coupling, with no atom moved.", "The crystal has an inversion, which with time reversal keeps every level twofold, so no band's spins are split.", "Coordinates of k are in the reciprocal axes of the conventional cell.", "The remaining notes are on the crystal's structure and ground state.", "The gap in r²SCAN is typically 20 to 30% too narrow, by our tests.", "r²SCAN puts the magnetic metals Cr, Fe and Co too low in energy beside many of their compounds, so this crystal's energy above the hull may be too high."], "structure": {"cell": {"a": 7.474, "b": 7.702, "c": 13.078, "beta": 124.71}, "sites": [["Cs", "4e", 0.2366, 0.0492, 0.75], ["Na", "2a", 0, 0, 0], ["Co", "2d", 0.5, 0, 0.5], ["C", "4e", 0.2778, 0.1418, 0.479], ["C", "4e", 0.3338, 0.6976, 0.9757], ["C", "4e", 0.3737, 0.0084, 0.3288], ["N", "4e", 0.1388, 0.2295, 0.465], ["N", "4e", 0.2299, 0.6796, 0.4593], ["N", "4e", 0.2956, 0.0158, 0.2225]], "relaxed_in": "r²SCAN", "starting_structure": "a calculated one from the Materials Project"}, "values": {"r²SCAN_gap_without_the_coupling_eV": 4.85, "r²SCAN_gap_with_the_coupling_eV": 4.82, "valence_top_at": "zone-boundary point k = (0.5, 0.5, −0.5)", "conduction_bottom_at": "zone-boundary point k = (0.5, 0.5, −0.5)", "valence_spin_splitting_meV": 0, "valence_spin_splitting_coefficient_α_eV_Å": 0, "conduction_spin_splitting_meV": 0, "conduction_spin_splitting_coefficient_α_eV_Å": 0}, "ground_state": {"method": "r²SCAN", "program": "dft", "energy_above_hull_meV_per_atom": 27, "magnetic_order": "none"}, "notes_on_the_results": {"notes": ["Without the coupling, neither edge is a threefold level that lies clear of the other bands, so no split-off energy is given."]}, "run_times": {"this_property": ["r²SCAN+SOC single point with band energies (32 atoms, 18 k-points, with a search for the band edges over many further k-points): 26 s on 16 vCPUs (AMD EPYC)."]}}